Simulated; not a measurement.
{"material": "amorphous SiO₂/largely crystalline HfO₂ with an oxide layer of 50% Ra and 50% Zr, at 10.9×10¹⁴ cations/cm²", "family": "thinner and thicker dipole layers between amorphous silica and largely crystalline hafnia", "design": {"dopant": "Ra", "codopant": "Zr", "share": 50, "cations": 12}, "added_cations_1e14_per_cm2": {"Ra": 5.44, "Zr": 5.44}, "method": "Learned potentials made this structure. NEP89 quenched the two films, and PET-MAD relaxed them, and then, with every mass set to 25 u, melted the middle of the stack at 5000 K, held it at 3200 K for 4.5 ps, cooled it to 1400 K in 9 ps and then to 100 K, and relaxed it. r²SCAN at 500 eV (PAW, Γ point, dipole correction) then relaxed it for up to 12 steps, towards 0.12 eV/Å. Atoms tagged 0 stayed where the potentials put them, and those tagged 2 moved as one body. The undoped stacks' and crystalline oxides' values were calculated beforehand in the DFT code, with the same PAW files. A threshold shift is the vacuum step of a blank, which is the same stack with a layer of HfO₂, less this stack's. The blank's layer has as many cations as this one. What HSE06 adds to the blank is taken from a blank with eight. No cell was tested for whether bonds still join the silica to the hafnia.", "check_against_measurements": "At this dose the method failed its check. With La, Al and Y, mean shifts from the blank were 0.37 V off, where predicting no shift gives 0.29, though the three came out in the measured order. From the stack with no layer, which wasn't the check's zero, they were 0.20 V off. The measured values were interpolated or scaled from other doses, and the other elements and quantities are unchecked at this one. No measured shift was compared for Ra. No measured shift was compared for Zr.", "limits": "There is no silicon channel, gate metal or fixed charge, and the layer was put at the interface by hand. The potentials have no explicit long-range electrostatics. PET-MAD's energies favour large dipoles more than r²SCAN's do, so it probably exaggerates differences between layers. The slab's free faces can set its gap. The melt's height is fixed by an assumed volume for each oxide, which the added thickness mostly repeats.", "note": "This is one small glass. Its step scatters from glass to glass by 0.6 to 1.2 V, depending on the layer, so only the mean of many is a prediction. A state's shares are as the DFT code divides it among the atoms, and another division would give other shares.", "zero_of_the_shifts": "The blank only adds HfO₂ to HfO₂, which should shift nothing, yet its vacuum step lies 0.41 ± 0.05 V from that of the stack with no layer, for an unknown cause. So the zero of these shifts is unsure by about that much, and those from the blank were mostly more negative than the measured ones.", "threshold_shift_of_all_cells_V": {"mean": -0.946, "standard_error": 0.072, "cells": 127, "mean_from_the_stack_with_no_layer": -0.534}, "r2SCAN": {"vacuum_step_hafnia_less_silica_eV": -1.235, "slab_gap_eV": 3.682, "highest_filled_state_shares": {"O": 0.95, "Si": 0.0, "Hf": 0.01, "Ra": 0.02, "Zr": 0.02}, "lowest_empty_state_shares": {"O": 0.55, "Si": 0.02, "Hf": 0.04, "Ra": 0.38, "Zr": 0.02}, "threshold_shift_V": -0.315, "largest_force_left_eV_per_angstrom": 0.061, "dopants": {"Ra": {"effective_coordination_number": 5.64, "oxygen_bond_angstrom": 2.79, "share_of_its_oxygens_on_Si": 0.3, "share_of_its_oxygens_on_Hf": 0.53}, "Zr": {"effective_coordination_number": 5.6, "oxygen_bond_angstrom": 2.11, "share_of_its_oxygens_on_Si": 0.24, "share_of_its_oxygens_on_Hf": 0.56}}, "Si_O_Si_bridges": 44, "oxygens_on_one_Si": 8, "O_O_bonds": 0}, "structure_from_the_learned_potentials": {"cell_angstrom": [10.5, 10.5, 31.0], "elements": "O Si O Si O O O Si O O Si Si O O Si Si O Si O Si O O O O O O Si O O Si Si O Si O O O O O O O O O Si O Si Si Si Si O O O O O O O O Si Si O O O O Si Si O O Si O O O O Si O O Hf O Hf O O O O O O O Hf Hf O Hf O O O O O O O O O O O Hf O Hf O O O Hf Hf O Hf O Hf O O O O Hf O O O O O Hf Hf Hf O Hf O Hf O O O O O Hf Hf O Hf Hf Hf O Hf O Hf O Ra O Ra O O O Zr O Zr O Zr O O Ra Ra Zr Ra O O O Ra O O Zr O O Zr O O O", "tags": "100110101110011100010110001110011100100000011001011110001000101100111110121121111111111222122111222222212111222122212121222111112221211222211122111111111111111111111111111111", "positions_angstrom": [[6.101, 1.69, 19.582], [8.084, 5.656, 6.446], [2.458, 1.23, 7.643], [1.894, 0.503, 11.574], [3.904, 5.786, 9.698], [4.621, 7.228, 5.351], [2.542, 3.317, 9.62], [8.967, 0.831, 7.031], [6.477, 6.623, 12.358], [5.956, 8.392, 10.528], [2.583, 3.126, 12.732], [7.81, 8.662, 6.648], [7.625, 8.585, 8.281], [8.381, 6.646, 10.498], [3.333, 4.464, 10.448], [6.705, 9.334, 9.436], [8.011, 5.58, 8.075], [2.859, 3.557, 5.613], [8.404, 7.239, 6.12], [8.086, 6.438, 12.077], [5.014, 1.647, 7.089], [2.734, 9.61, 11.501], [7.06, 4.028, 10.791], [6.356, 9.006, 6.016], [0.539, 3.223, 7.811], [4.599, 8.04, 7.815], [5.894, 2.929, 10.831], [9.508, 4.37, 9.993], [8.685, 4.877, 12.453], [5.016, 5.669, 5.766], [3.93, 6.607, 8.241], [7.523, 0.038, 10.224], [1.239, 7.4, 9.058], [2.404, 4.542, 11.818], [9.648, 1.973, 6.082], [4.716, 5.544, 7.343], [1.169, 0.811, 10.156], [10.43, 6.488, 8.799], [6.643, 5.344, 5.681], [5.637, 10.237, 8.605], [2.336, 6.854, 7.999], [2.965, 3.714, 7.225], [6.07, 1.26, 8.236], [4.605, 3.768, 11.203], [5.473, 7.974, 12.058], [10.417, 3.417, 6.292], [4.815, 8.59, 6.286], [2.409, 8.032, 11.843], [9.85, 0.458, 8.325], [9.926, 9.537, 10.816], [0.821, 0.366, 12.795], [8.812, 2.192, 11.428], [1.778, 7.213, 10.579], [3.967, 4.629, 5.018], [7.546, 1.38, 7.589], [0.984, 8.976, 8.89], [7.744, 0.908, 11.577], [3.644, 0.997, 6.5], [3.87, 9.921, 6.07], [9.304, 4.615, 6.062], [6.316, 1.74, 11.887], [1.226, 3.705, 5.31], [9.069, 5.793, 9.285], [8.602, 3.778, 11.178], [8.76, 9.914, 6.243], [3.258, 1.998, 5.254], [0.144, 10.202, 9.509], [8.198, 10.488, 12.77], [5.772, 2.305, 9.392], [1.099, 2.99, 13.379], [2.9, 1.718, 11.928], [2.073, 2.758, 8.177], [4.592, 5.054, 21.707], [3.261, 9.129, 24.16], [8.769, 10.37, 16.488], [0.846, 10.114, 19.079], [1.509, 8.015, 24.445], [1.473, 2.686, 22.263], [3.093, 2.507, 20.301], [7.531, 8.718, 19.78], [8.763, 0.326, 21.055], [8.923, 5.331, 21.544], [4.957, 2.291, 22.178], [3.109, 4.686, 19.116], [3.063, 1.283, 21.87], [3.347, 6.61, 21.806], [1.227, 0.139, 21.93], [10.26, 0.102, 25.548], [8.508, 4.2, 25.974], [5.007, 4.199, 25.981], [4.908, 7.861, 22.348], [8.511, 1.394, 25.923], [1.511, 9.454, 25.972], [6.596, 6.566, 20.802], [8.947, 7.411, 13.023], [1.588, 7.861, 22.334], [10.258, 9.13, 24.159], [8.508, 9.452, 25.974], [5.008, 6.642, 25.924], [3.26, 5.349, 25.55], [10.256, 1.352, 23.963], [3.261, 0.099, 25.551], [1.506, 6.644, 25.917], [8.515, 2.546, 22.4], [1.505, 1.395, 25.92], [10.206, 1.557, 21.809], [10.308, 6.719, 21.842], [8.975, 8.762, 17.525], [6.759, 0.1, 25.55], [3.262, 3.88, 24.159], [8.507, 2.764, 24.448], [10.217, 3.084, 15.688], [6.755, 3.881, 24.161], [3.261, 1.353, 23.968], [5.01, 9.451, 25.977], [3.592, 3.513, 17.372], [6.754, 6.603, 23.968], [3.042, 7.638, 20.107], [6.756, 9.131, 24.158], [1.426, 5.491, 21.295], [10.259, 6.602, 23.964], [8.508, 8.015, 24.448], [6.758, 5.349, 25.552], [1.741, 9.177, 20.637], [8.587, 7.925, 22.389], [9.256, 9.683, 19.415], [1.72, 2.667, 17.893], [6.803, 8.456, 21.637], [1.512, 4.202, 25.974], [3.26, 6.603, 23.966], [5.012, 1.394, 25.926], [4.014, 1.392, 17.617], [8.51, 6.641, 25.918], [4.787, 3.62, 20.309], [7.023, 5.221, 22.099], [10.26, 3.878, 24.159], [5.009, 8.013, 24.449], [1.511, 2.764, 24.446], [10.26, 5.35, 25.547], [0.114, 4.66, 18.596], [6.874, 1.551, 21.52], [6.072, 10.267, 21.546], [5.008, 2.763, 24.451], [6.758, 1.355, 23.966], [5.082, 5.186, 14.53], [9.79, 10.154, 14.721], [1.936, 6.797, 17.866], [5.394, 3.984, 18.427], [10.444, 2.413, 19.988], [3.399, 10.295, 20.605], [1.436, 3.832, 20.054], [3.908, 7.37, 12.11], [0.547, 1.428, 14.718], [2.969, 9.218, 17.363], [10.066, 2.722, 17.752], [10.381, 7.985, 20.236], [5.604, 9.027, 13.201], [4.907, 0.743, 14.422], [0.423, 5.32, 14.198], [6.526, 2.305, 17.618], [8.115, 5.864, 18.704], [8.69, 0.893, 18.291], [8.133, 3.47, 17.576], [2.298, 0.938, 15.382], [5.163, 9.654, 18.781], [3.727, 3.271, 13.816], [5.344, 3.096, 16.117], [9.886, 9.268, 12.816], [1.252, 7.98, 12.982], [0.117, 0.846, 16.763], [2.162, 0.488, 17.43], [6.889, 0.594, 16.373], [3.018, 5.011, 16.202], [6.765, 3.704, 20.911]]}, "structure_after_r2SCAN": {"cell_angstrom": [10.5, 10.5, 31.0], "elements": "O Si O Si O O O Si O O Si Si O O Si Si O Si O Si O O O O O O Si O O Si Si O Si O O O O O O O O O Si O Si Si Si Si O O O O O O O O Si Si O O O O Si Si O O Si O O O O Si O O Hf O Hf O O O O O O O Hf Hf O Hf O O O O O O O O O O O Hf O Hf O O O Hf Hf O Hf O Hf O O O O Hf O O O O O Hf Hf Hf O Hf O Hf O O O O O Hf Hf O Hf Hf Hf O Hf O Hf O Ra O Ra O O O Zr O Zr O Zr O O Ra Ra Zr Ra O O O Ra O O Zr O O Zr O O O", "tags": "100110101110011100010110001110011100100000011001011110001000101100111110121121111111111222122111222222212111222122212121222111112221211222211122111111111111111111111111111111", "positions_angstrom": [[6.338, 1.804, 19.634], [8.084, 5.656, 6.446], [2.458, 1.23, 7.643], [1.95, 0.534, 11.542], [3.916, 5.801, 9.693], [4.621, 7.228, 5.351], [2.54, 3.349, 9.606], [8.967, 0.831, 7.031], [6.556, 6.685, 12.381], [5.985, 8.402, 10.519], [2.683, 3.131, 12.736], [7.81, 8.662, 6.648], [7.625, 8.585, 8.281], [8.414, 6.674, 10.5], [3.354, 4.477, 10.448], [6.723, 9.353, 9.444], [8.011, 5.58, 8.075], [2.859, 3.557, 5.613], [8.404, 7.239, 6.12], [8.157, 6.476, 12.09], [5.014, 1.647, 7.089], [2.762, 9.629, 11.411], [7.091, 4.037, 10.781], [6.356, 9.006, 6.016], [0.539, 3.223, 7.811], [4.599, 8.04, 7.815], [5.93, 2.935, 10.824], [9.515, 4.378, 9.979], [8.726, 4.907, 12.45], [5.016, 5.669, 5.766], [3.93, 6.607, 8.241], [7.544, 0.057, 10.225], [1.242, 7.402, 9.071], [2.462, 4.554, 11.834], [9.648, 1.973, 6.082], [4.716, 5.544, 7.343], [1.197, 0.838, 10.128], [10.43, 6.488, 8.799], [6.643, 5.344, 5.681], [5.637, 10.237, 8.605], [2.336, 6.854, 7.999], [2.965, 3.714, 7.225], [6.07, 1.26, 8.236], [4.641, 3.78, 11.159], [5.533, 8.022, 12.067], [10.417, 3.417, 6.292], [4.815, 8.59, 6.286], [2.468, 8.069, 11.834], [9.85, 0.458, 8.325], [9.963, 9.574, 10.833], [0.903, 0.394, 12.782], [8.85, 2.215, 11.428], [1.806, 7.233, 10.584], [3.967, 4.629, 5.018], [7.546, 1.38, 7.589], [0.984, 8.976, 8.89], [7.788, 0.926, 11.586], [3.644, 0.997, 6.5], [3.87, 9.921, 6.07], [9.304, 4.615, 6.062], [6.36, 1.758, 11.886], [1.226, 3.705, 5.31], [9.071, 5.8, 9.291], [8.628, 3.801, 11.189], [8.76, 9.914, 6.243], [3.258, 1.998, 5.254], [0.165, 10.218, 9.514], [8.264, 10.522, 12.783], [5.793, 2.307, 9.384], [1.22, 3.013, 13.416], [2.958, 1.747, 11.88], [2.073, 2.758, 8.177], [4.815, 5.136, 21.757], [3.502, 9.189, 24.236], [8.968, 10.432, 16.555], [1.11, 10.14, 19.112], [1.749, 8.075, 24.522], [1.703, 2.755, 22.367], [3.317, 2.61, 20.374], [7.773, 8.771, 19.828], [9.017, 0.399, 21.091], [9.164, 5.416, 21.624], [5.189, 2.359, 22.255], [3.32, 4.786, 19.146], [3.297, 1.384, 21.932], [3.581, 6.697, 21.86], [1.457, 0.215, 21.989], [10.5, 0.162, 25.624], [8.749, 4.259, 26.05], [5.248, 4.259, 26.058], [5.149, 7.925, 22.436], [8.751, 1.454, 25.999], [1.752, 9.513, 26.048], [6.826, 6.628, 20.892], [9.048, 7.436, 13.021], [1.829, 7.948, 22.414], [10.499, 9.189, 24.235], [8.748, 9.511, 26.05], [5.249, 6.702, 26.001], [3.501, 5.409, 25.626], [10.497, 1.412, 24.04], [3.502, 0.158, 25.627], [1.746, 6.703, 25.993], [8.755, 2.61, 22.472], [1.746, 1.455, 25.997], [10.45, 1.629, 21.867], [10.558, 6.79, 21.903], [9.219, 8.8, 17.556], [7.0, 0.16, 25.627], [3.502, 3.939, 24.236], [8.748, 2.824, 24.524], [10.412, 3.133, 15.744], [6.996, 3.94, 24.237], [3.501, 1.412, 24.044], [5.25, 9.51, 26.054], [3.785, 3.663, 17.407], [6.994, 6.663, 24.045], [3.302, 7.733, 20.179], [6.997, 9.191, 24.234], [1.663, 5.576, 21.365], [10.499, 6.662, 24.04], [8.748, 8.075, 24.524], [6.998, 5.408, 25.628], [2.002, 9.266, 20.694], [8.828, 8.014, 22.468], [9.506, 9.73, 19.46], [1.933, 2.764, 17.934], [7.051, 8.522, 21.684], [1.752, 4.261, 26.05], [3.501, 6.662, 24.043], [5.253, 1.453, 26.003], [4.235, 1.54, 17.614], [8.751, 6.7, 25.994], [5.019, 3.704, 20.363], [7.264, 5.289, 22.182], [10.501, 3.937, 24.235], [5.25, 8.072, 24.526], [1.751, 2.824, 24.523], [10.5, 5.409, 25.624], [0.32, 4.728, 18.666], [7.118, 1.625, 21.546], [6.326, 10.342, 21.598], [5.249, 2.822, 24.527], [6.998, 1.414, 24.043], [5.136, 5.268, 14.455], [9.91, 10.199, 14.744], [2.08, 6.973, 17.903], [5.608, 4.09, 18.488], [10.712, 2.472, 20.06], [3.636, 10.402, 20.682], [1.652, 3.944, 20.066], [3.968, 7.414, 12.106], [0.706, 1.471, 14.754], [3.212, 9.338, 17.346], [10.276, 2.78, 17.802], [10.619, 8.043, 20.302], [5.672, 9.105, 13.18], [5.072, 0.851, 14.478], [0.574, 5.383, 14.202], [6.698, 2.449, 17.629], [8.37, 5.985, 18.836], [8.99, 0.921, 18.357], [8.358, 3.537, 17.661], [2.479, 1.013, 15.375], [5.4, 9.804, 18.834], [3.862, 3.273, 13.772], [5.563, 3.277, 16.144], [9.96, 9.327, 12.847], [1.354, 8.028, 13.007], [0.334, 0.878, 16.779], [2.405, 0.593, 17.424], [7.1, 0.687, 16.47], [3.184, 5.134, 16.231], [6.99, 3.786, 21.003]]}, "run_times": ["melt and quench of 2 cells with the learned potential PET-MAD, 64 runs (174 atoms): 2,303 to 6,166 s each on 4 vCPUs (AMD EPYC, Intel Xeon).", "r²SCAN relaxation, 127 runs (174 atoms): 258 to 2,136 s each on 16 vCPUs (AMD EPYC, Intel Xeon).", "HSE06 single point, 4 runs (174 atoms): 678 to 1,135 s each on 16 vCPUs (AMD EPYC)."]}